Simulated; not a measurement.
{"formula": "CuBSeS", "space_group": "Cc", "property": "point defect", "of": {"defect": "N on S's site"}, "method": {"name": "HSE06 supercell at one k-point, with the atoms held where r²SCAN left them after a search in PBEsol, and corrected for its size", "program": "VASP 6.6.1, with our DFT code for the band gap and the permittivities, and pydefect 0.10.1 for the correction"}, "notes": ["Charges from +1 to −1 were calculated, in a supercell of 64 atoms whose images lie 10.3 Å apart. There, at one mean-value k-point, away from Γ, VASP relaxed eight defect structures with PBEsol, and then, with r²SCAN, the best at each charge that the defect held. A relaxation stops, often at its first step in the second functional, once it is predicted to gain under 4 meV more in the first or 8 meV in the second, and that gain is counted. One that runs out of steps may have up to 50 meV left. The size correction (after Kumagai and Oba) uses a static permittivity of 9.3 to 9.8 by axis.", "Only the nearest neighbours are listed, so longer bonds may be left out.", "The remaining notes are on the crystal's structure and ground state.", "r²SCAN puts Cu's and Ag's filled d levels too high, so such a compound's gap is typically 0.6 to 1.1 eV too narrow, and can close."], "caution": "Some of these results are doubtful; see the notes after them.", "values": {"host_band_gap_eV": 2.37, "stable_charges": [0, -1], "transition_levels": [{"charges": "0/-1", "above_valence_band_eV": null, "below_conduction_band_eV": null}]}, "structure": {"cell": {"a": 7.272, "b": 7.272, "c": 5.846, "beta": 127.08}, "sites": [["Cu", "4a", 0, 0.137, 0], ["B", "4a", 0.0228, 0.385, 0.5011], ["Se", "4a", 0.165, 0.1479, 0.7502], ["S", "4a", 0.1161, 0.4019, 0.2516]], "relaxed_in": "r²SCAN", "starting_structure": "a calculated one from the Open Quantum Materials Database"}, "ground_state": {"method": "r²SCAN", "program": "our DFT code", "energy_above_hull_meV_per_atom": 35, "magnetic_order": "none"}, "notes_on_the_results": {"notes": ["VASP then ran HSE06 on two of the defect's structures and on the perfect cell, with the atoms held. Those are the states that were stable in r²SCAN or might become so, and the hybrid hasn't tested any other charge. The valence-band top is the perfect cell's highest level, moved by r²SCAN's step from its k-point to the true top, and the gap of 2.4 eV is HSE06's by our DFT code.", "A carrier is widely spread in the hybrid. In so small a cell its exchange with itself and the size correction then make its level too deep, so that isn't settled. In our tests such acceptors came out 0.15 to 0.35 eV deeper than measured.", "As the Fermi level rises through the gap, the defect's charge goes from 0 to −1. (0/−1) isn't settled, and came out 0.18 eV above the valence-band top and 2.19 eV below the conduction-band bottom. No positive state was found to be stable in the gap.", "Counting from the valence-band top, the study from r²SCAN's energies, in the same gap, has (0/−1) shallow, about 0.066 eV from the valence-band top by a hydrogen-like model.", "At a charge of −1, it has 2 B at 1.47 Å and 2 Cu at 2.06 Å, where S had 2 B at 1.95 Å and 2 Cu at 2.26 Å, and lies 0.3 Å off the site. At a charge of 0, with one unpaired electron, it has 2 B at 1.48 Å and 2 Cu at 2.05 Å, where S had 2 B at 1.95 Å and 2 Cu at 2.26 Å.", "At a charge of 0 a carrier has a wide orbital, which in so small a cell gains up to 0.13 eV too much by exchange with itself, so it may be bound that much less."], "on_the_method": {"known_error": "Only two deep acceptors' levels were checked, which were 0.06 and 0.13 eV deeper than measured."}}, "run_times": {"this_property": ["Our DFT code, r²SCAN single point (8 atoms, 75 k-points): 12 s on 4 vCPUs (AMD EPYC).", "Our DFT code, HSE06 single point with band energies (8 atoms, 75 k-points, bands at 2 k-points): 49 s on 16 vCPUs (AMD EPYC).", "Our DFT code, r²SCAN single point with band energies (8 atoms, 150 k-points, bands at 4 k-points): 15 s on 4 vCPUs (AMD EPYC).", "Our DFT code, r²SCAN DFPT Γ-point phonons, permittivity and Born charges with their ground state (8 atoms, 120 k-points, further k-points of its own for the field's response): 44 s on 16 vCPUs (AMD EPYC).", "pydefect, finite-size charge corrections, 8 runs: 2 s each on 4 vCPUs, summing to 16 s.", "Its runs, timed or not, include those on the perfect crystal, and the semilocal search for the defect's structures."]}}